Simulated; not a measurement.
{"formula": "MgCdSeS", "space_group": "P3m1", "property": "band gap", "method": {"name": "HSE06, without phonons or spin–orbit coupling, but for the values that name the coupling", "program": "dft", "known_error": "In our tests on 150 semiconductors to which it gave 1 to 4 eV, HSE06 missed the measured gap by 0.3 eV on average, and was up to about 1 eV too narrow in ionic ones."}, "notes": ["The change that spin–orbit coupling makes to the gap is from HSE06 made self-consistent with it.", "In our tests on 16 gaps under 4 eV, HSE06 with the coupling was 0.2 eV narrower than measured on average, and it can be 1 eV narrower in an ionic crystal."], "values": {"band_gap_eV": 2.42, "gap_type": "direct", "valence_top_at": "Γ", "conduction_bottom_at": "Γ", "least_direct_gap_eV": 2.42, "band_gap_with_spin_orbit_eV": 2.29, "least_direct_gap_with_spin_orbit_eV": 2.29}, "structure": {"cell": {"a": 4.158, "c": 6.79}, "sites": [["Mg", "1a", 0, 0, 0], ["Cd", "1b", "1/3", "2/3", 0.4708], ["Se", "1a", 0, 0, 0.6208], ["S", "1b", "1/3", "2/3", 0.0972]], "relaxed_in": "r²SCAN+rVV10", "starting_structure": "a calculated one from the Open Quantum Materials Database"}, "ground_state": {"method": "r²SCAN+rVV10", "program": "dft", "energy_above_hull_meV_per_atom": 64, "band_gap_eV": 1.95, "magnetic_order": "none"}, "run_times": {"this_property": ["HSE06 single point (4 atoms, 144 k-points): 12 s on 16 vCPUs (AMD EPYC).", "r²SCAN+SOC single point with band energies (4 atoms, 75 k-points, with a search for the band edges over many further k-points): 7 s on 16 vCPUs (AMD EPYC).", "HSE06+SOC single point (4 atoms, 144 k-points): 42 s on 16 vCPUs (AMD EPYC).", "r²SCAN single point, 2 runs (4 atoms): 6 s (144 k-points) and 9 s (450 k-points) on 4 vCPUs (AMD EPYC).", "r²SCAN single point with band energies, 2 runs (4 atoms, 144 k-points): 6 s (bands at 82 k-points) and 6 s (bands at 4 k-points) on 4 vCPUs (AMD EPYC).", "Together these used 18 vCPU-minutes."]}}